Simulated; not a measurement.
{"formula": "YVOSe2", "space_group": "C2/m", "property": "magnetic moments under pressure", "method": {"name": "r²SCAN, from cells of slightly less and more volume with the shape and atoms relaxed, at 0 K", "program": "dft", "known_error": "In our tests of r²SCAN on three strongly magnetic metals, the net moment's fall with pressure was within 12% of the measured one in two of them, but three times too small in YFe₂, and in 29 crystals whose d ln m/d ln V was 1 or more, another meta-GGA found no magnetic order in half, and typically differed by a factor of two in the rest."}, "notes": ["The remaining notes are on the crystal's structure and ground state.", "r²SCAN can give a metal moments that are too large, or that the real one lacks, and can choose the wrong order."], "caution": "Some of these results are doubtful; see the notes after them.", "structure": {"cell": {"a": 11.596, "b": 3.681, "c": 8.471, "beta": 93.58}, "sites": [["Y", "4i", 0.2261, 0, 0.3177], ["V", "2a", 0, 0, 0], ["V", "2d", 0, 0.5, 0.5], ["O", "4i", 0.3347, 0, 0.5562], ["Se", "4i", 0.058, 0, 0.7059], ["Se", "4i", 0.3535, 0, 0.9452]], "relaxed_in": "r²SCAN", "starting_structure": "a guess, made by putting other elements into another crystal's structure, and relaxing or resizing it with learned potentials"}, "values": {"log_moment_slope_with_log_volume": 0.2, "hydrostatic_bulk_modulus_GPa": 78.8}, "ground_state": {"method": "r²SCAN", "program": "dft", "energy_above_hull_meV_per_atom": 62, "magnetic_order": "ferromagnetic", "kind_of_order_is_decided_in_this_method": false}, "notes_on_the_results": {"notes": ["With 2% less and more volume (steps of 0.02 in ln V), and the shape and atoms relaxed, in the same magnetic order, the pressure changes by +1.72 and −1.43 GPa, which is a bulk modulus of 78.8 GPa. Each 1% of volume changes a by 0.22%, b by 0.19% and c by 0.63%, and the angles too.", "The integral of the spin density's size, which is 0.47 μB per atom, changes by −0.46% when squeezed and by +0.34% when stretched, so d ln m/d ln V is 0.20. The net moment changes by +0.003 and −0.002 μB per formula unit.", "Its elastic constants didn't settle whether the structure is mechanically stable, and these results are for it with its symmetry kept.", "The remaining notes are on the crystal's structure and ground state.", "The magnetic order is undecided, since the lowest states are too close to rank with confidence.", "The ground state's bands, in r²SCAN, touch or overlap only slightly, and that functional can close a real gap."]}, "run_times": {"this_property": ["r²SCAN relaxation in a fixed cell, 9 runs (10 atoms, 540 k-points, spin-polarised): from 45 s (3 steps) to 88 s (5 steps) on 16 vCPUs (AMD EPYC), summing to 9.3 min."]}}